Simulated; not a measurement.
{"formula": "PaHTeS", "space_group": "R3m", "property": "orbital make-up of the electronic states", "method": {"name": "r²SCAN+rVV10, with Löwdin's projections of the states", "program": "our DFT code", "known_error": "In our tests on 61 crystals, our DFT code and VASP agreed within 0.05 eV on a centre and 1 point on a share nine times in ten, but another choice of orbitals often changes a share by 10 to 60% of itself, and typically moves a centre by 0.1 eV, or by 0.3 for an early metal's d and 0.7 for a metal's p."}, "notes": ["Our DFT code projects the states on free atoms' orbitals, made orthogonal by Löwdin's method, and our own script averages over energy, so counts and shares are approximate.", "A shell's centre is the mean energy of the middle 80% of its filled states, over all its element's atoms, and its marks are the means around their 10% and 90% points. Its count includes its share of the bonds, so a formally empty shell has one too.", "Energies are from the valence-band top, and states are counted down to −12 eV, or −17 for Pa 6d, Te 5s, Te 5p and S 3p. A shell may have gaps between its marks, so its centre is a mean and needn't be a level. Weight in a distant band can pull a mark far out, and the centre too.", "In reality the 5f states of Pa are much changed by spin–orbit coupling and by correlation, which are left out, so their figures are only a rough guide.", "The shares of the highest filled and the lowest empty state are means over any states that are degenerate with them. Those within 0.3 eV can differ, since a flatter band nearby can outweigh that state.", "The rest of the states lies in shells that aren't named, such as most elements' outer s, or in no orbital, as between the atoms. Most metals' empty p shells aren't projected on, so their neighbours' counts and shares take in part of that weight.", "The d shell of Pa is wide enough to take in part of the neighbours' states, so its weight in the filled states can be too high.", "These states are calculated without spin–orbit coupling, which would split Te 5p.", "The remaining notes are on the crystal's structure and ground state.", "Few compounds of Pa have been made, so a missing competing phase is likelier than usual.", "Without spin–orbit coupling, a narrow gap in r²SCAN+rVV10 of a compound of Sb, Te, Hg or Tl can be too wide as well as too narrow.", "With spin–orbit coupling a gap in r²SCAN+rVV10 is usually too narrow, so it needn't be nearer the real one than the gap without."], "values": {"filled_shells": {"Pa 6d": {"electrons_per_atom": 2.9, "centre_eV": null, "lower_mark_eV": null, "upper_mark_eV": -0.7}, "Pa 5f": {"electrons_per_atom": 1.6, "centre_eV": -1.35, "lower_mark_eV": -3.3, "upper_mark_eV": -0.3}, "H 1s": {"electrons_per_atom": 1.0, "centre_eV": -3.87, "lower_mark_eV": -5.0, "upper_mark_eV": -1.7}, "Te 5s": {"electrons_per_atom": 1.7, "centre_eV": -9.8, "lower_mark_eV": -10.1, "upper_mark_eV": -6.8}, "Te 5p": {"electrons_per_atom": 4.0, "centre_eV": -1.23, "lower_mark_eV": -3.2, "upper_mark_eV": -0.3}, "S 3p": {"electrons_per_atom": 4.3, "centre_eV": -2.52, "lower_mark_eV": -3.8, "upper_mark_eV": -1.1}}, "shares_within_0.3_eV_of_the_valence_band_top_percent": {"Te 5p": 53, "Pa 5f": 24, "Pa 6d": 15, "S 3p": 4, "Te 5s": 1, "the rest": 2}, "shares_within_0.3_eV_of_the_conduction_band_bottom_percent": {"Pa 5f": 94, "Pa 6d": 4, "Te 5p": 1, "S 3p": 1, "the rest": 1}, "shares_of_the_highest_filled_state_percent": {"Te 5p": 55, "Pa 5f": 28, "Pa 6d": 8, "S 3p": 4, "Te 5s": 2, "H 1s": 1, "the rest": 2}, "shares_of_the_lowest_empty_state_percent": {"Pa 5f": 86, "Pa 6d": 11, "S 3p": 2, "the rest": 1}}, "structure": {"cell": {"a": 3.907, "c": 20.263}, "sites": [["Pa", "3a", 0, 0, 0], ["H", "3a", 0, 0, 0.3394], ["Te", "3a", 0, 0, 0.7694], ["S", "3a", 0, 0, 0.5911]], "relaxed_in": "r²SCAN+rVV10", "starting_structure": "a calculated one from the Alexandria database"}, "ground_state": {"method": "r²SCAN+rVV10", "program": "our DFT code", "energy_above_hull_meV_per_atom": 0, "magnetic_order": "none"}, "notes_on_the_results": {"notes": ["Part of Pa 6d lies far down, among the s bands, which pull its lower mark down to −10.4 eV, and can pull its centre too, which comes out at −3.61 eV, so neither is given as a value."]}, "run_times": {"this_property": ["Our DFT code, r²SCAN+rVV10 single point with density of states (4 atoms, 8×8×8 k-mesh, 17×17×17 k-mesh for the density of states): 15 s on 16 vCPUs (AMD EPYC)."]}}